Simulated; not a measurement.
{"formula": "MgCu2Zn6", "space_group": "Immm", "property": "plasma frequency and Fermi velocity", "method": {"name": "r²SCAN", "program": "The DFT code and BoltzTraP2 26.3.1", "known_error": "In our tests on 28 metals, its plasma frequencies missed the measured ones by 13% in the median and were mostly too high, most of all in the magnets Fe and FeSn, at 1.7 and 2.6 times the measured."}, "notes": ["BoltzTraP2 interpolated the bands from 5466 irreducible k-points. The sums over the Fermi surface are at 300 K, without spin–orbit coupling. The plasma frequency is Drude's, unscreened. All electrons are taken to have one mean free path λ, which isn't calculated. Correlations that make electrons heavier are left out."], "structure": {"cell": {"a": 2.803, "b": 7.171, "c": 12.837}, "sites": [["Mg", "2a", 0, 0, 0], ["Cu", "4j", 0.5, 0, 0.3516], ["Zn", "4h", 0, 0.1669, 0.5], ["Zn", "8l", 0, 0.319, 0.3247]], "relaxed_in": "r²SCAN", "starting_structure": "a calculated one from the Alexandria database"}, "values": {"plasma_frequency_eV": 7.67, "rms_fermi_velocity_1e5_m_per_s": 11.2, "resistivity_times_mean_free_path_1e-16_ohm_m2": 9.92, "lowest_plasma_frequency_eV": 7.51, "highest_plasma_frequency_eV": 7.78, "resistivity_times_mean_free_path_along_best_axis_1e-16_ohm_m2": 9.01, "resistivity_times_mean_free_path_along_worst_axis_1e-16_ohm_m2": 10.4}, "ground_state": {"method": "r²SCAN", "program": "dft", "energy_above_hull_meV_per_atom": 107, "magnetic_order": "none"}, "notes_on_the_results": {"notes": ["The plasma frequency is 7.78 eV along a, 7.71 along c and 7.51 along b, with a root mean square of 7.67. On their own k-mesh, these sums have 0.26 states per eV and atom at the Fermi level.", "The resistivity times λ is 9.01 × 10⁻¹⁶ Ω m² along a, 10.4 along b and 10.4 along c, with a harmonic mean of 9.92."]}, "run_times": {"this_property": ["r²SCAN single point with band energies (9 atoms, 320 k-points, bands at 112 k-points): 40 s on 4 vCPUs (Intel Xeon).", "r²SCAN single point with band energies, 10 runs (9 atoms, 320 k-points): from 9 s (bands at 320 k-points) to 27 s (bands at 1,895 k-points) on 16 vCPUs (AMD EPYC), summing to 2.5 min.", "BoltzTraP2, band interpolation and Boltzmann transport, 4 runs (9 atoms, 5 bands): from 10 s (112 irreducible k-points) to 26 s (1,895 irreducible k-points) on 4 vCPUs (AMD EPYC), summing to 58 s.", "BoltzTraP2, band interpolation and Boltzmann transport (9 atoms, 5 bands, 5,466 irreducible k-points): 87 s on 32 vCPUs (AMD EPYC).", "Together these used 94 vCPU-minutes."]}}